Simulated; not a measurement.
{"formula": "C7H8N2O2", "space_group": "Cc", "property": "refractive index and optical absorption", "method": {"name": "r²SCAN+rVV10 by independent particles, moved to HSE06's gap, without excitons, local fields, phonons or spin–orbit coupling", "program": "dft", "known_error": "In our tests on three crystals of molecules or rare-gas atoms the refractive index was 6 to 9% too high, partly because their relaxed cells are denser than the measured ones."}, "notes": ["Local fields, which are strong in a molecule or a molecular ion, would lower the index most along its bonds, and can halve the birefringence, though they hardly changed a carbonate's.", "The onsets rest on HSE06's gap, which is too narrow in such crystals, and leave out excitons, which lower a real edge and so take back much of that error, or reverse it. In our two tests, that gap lay 0.3 and 0.4 eV above the measured edge of absorption.", "Coordinates of k are in the reciprocal axes of the conventional cell.", "The remaining notes are on the crystal's structure and ground state.", "In a crystal of molecules, the gap in r²SCAN+rVV10 was typically 35 to 45% narrower than by G₀W₀ in our tests."], "values": {"refractive_index_at_long_wavelengths": 2.02, "electronic_permittivity": 4.08, "refractive_index_at_589_nm": 2.34, "refractive_index_at_589_nm_by_polarisation": {"at 22° from c": 1.55, "along b": 2.1, "at 19° from a": 3.1}, "birefringence_at_long_wavelengths": 0.948, "birefringence_at_589_nm": 1.544, "abbe_number": null, "onset_of_direct_absorption_at_1_per_μm_eV": 2.71, "onset_above_band_gap_eV": 0.0, "onset_of_direct_absorption_at_10_per_μm_eV": 2.71, "direct_absorption_at_589_nm_per_μm": 0, "efficiency_of_an_ideal_solar_cell_0.5_μm_thick_by_direct_absorption_percent": 7.8}, "structure": {"cell": {"a": 10.573, "b": 11.379, "c": 7.262, "beta": 130.73}, "sites": [["C", "4a", 0, 0.0065, 0], ["C", "4a", 0.026, 0.1146, 0.5061], ["C", "4a", 0.1253, 0.0868, 0.0703], ["C", "4a", 0.1745, 0.1542, 0.5778], ["C", "4a", 0.2755, 0.0487, 0.1432], ["C", "4a", 0.3014, 0.0744, 0.6457], ["C", "4a", 0.4098, 0.1328, 0.2162], ["H", "4a", 0.0399, 0.4385, 0.263], ["H", "4a", 0.1034, 0.18, 0.0667], ["H", "4a", 0.1968, 0.2477, 0.5837], ["H", "4a", 0.3683, 0.2231, 0.1964], ["H", "4a", 0.4466, 0.1206, 0.1075], ["H", "4a", 0.4292, 0.325, 0.9563], ["H", "4a", 0.4538, 0.2009, 0.6868], ["H", "4a", 0.5232, 0.1192, 0.4058], ["O", "4a", 0.2354, 0.4742, 0.8573], ["O", "4a", 0.3232, 0.3456, 0.4247], ["N", "4a", 0.3464, 0.453, 0.4245], ["N", "4a", 0.4464, 0.1154, 0.7165]], "relaxed_in": "r²SCAN+rVV10", "starting_structure": "a measured one from the Crystallography Open Database"}, "ground_state": {"method": "r²SCAN+rVV10", "program": "dft", "energy_above_hull_meV_per_atom": 315, "magnetic_order": "none"}, "notes_on_the_results": {"notes": ["Every transition is moved up by 0.66 eV, which makes the least direct gap 2.71 eV, as in HSE06. That is also its band gap.", "The transition across r²SCAN+rVV10's least direct gap, at a point near k = (0.72, 0, −0.26), is allowed: its Kane energy 2|p|²/m is 1.29 eV, as a mean over polarisations.", "The polarisations' onsets lie close together: their spread, from where one reaches 1 per μm to where all do, is 0.06 eV.", "Up to 10 eV, the mean ε₂, smoothed by 0.1 eV, has 7 peaks, of which the lowest in energy and the most prominent are 12 at 3.0 eV, 3.6 at 5.3 eV, 3.1 at 5.9 eV and 2.3 at 7.1 eV.", "The mean index rises by 0.6533 from 656 to 486 nm, for an Abbe number of 2.1, which doesn't count, since the crystal absorbs at or near those wavelengths.", "Sunlight (AM1.5G) offers 3.9 mA/cm² above the band gap of 2.71 eV, of which a film 500 nm thick on a mirror, with no reflection at its front, absorbs 3.5. With only the radiative loss of a perfect absorber with that gap, a film's efficiency would be 7.8%.", "The remaining notes are on the crystal's structure and ground state.", "Its volume ends 9% smaller than in the measured structure from which it began. The calculation leaves out thermal and zero-point expansion."]}, "run_times": {"this_property": ["HSE06 single point with band energies (38 atoms, 32 k-points, bands at 9 k-points): 65 s on 16 vCPUs (Intel Xeon).", "r²SCAN+rVV10 single point with independent-particle optics (38 atoms, 60 k-points, 144 bands, k·p interpolation between the k-points): 49 s on 16 vCPUs (Intel Xeon).", "r²SCAN+rVV10 single point with independent-particle optics (38 atoms, 60 k-points, 1 k-point for the optics, 49 empty bands): 40 s on 16 vCPUs (Intel Xeon).", "Together these used 41 vCPU-minutes."]}}